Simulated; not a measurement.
{"formula": "ScHfIn2", "space_group": "P4/mmm", "property": "orbital make-up of the electronic states", "method": {"name": "r²SCAN, with Löwdin's projections of the states", "program": "our DFT code", "known_error": "In our tests on 61 crystals, our DFT code and VASP agreed within 0.05 eV on a centre and 1 point on a share nine times in ten, but another choice of orbitals often changes a share by 10 to 60% of itself, and typically moves a centre by 0.1 eV, or by 0.3 for an early metal's d and 0.7 for a metal's p."}, "notes": ["Our DFT code projects the states on free atoms' orbitals, made orthogonal by Löwdin's method, and our own script averages over energy, so counts and shares are approximate.", "A shell's centre is the mean energy of the middle 80% of its filled states, over all its element's atoms, and its marks are the means around their 10% and 90% points. Its count includes its share of the bonds, so a formally empty shell has one too.", "Energies are from the Fermi level, and states are counted down to −17 eV. A shell may have gaps between its marks, so its centre is a mean and needn't be a level. Weight in a distant band can pull a mark far out, and the centre too.", "Densities of states are of both spins, and are converged to about 5%, except beside narrow peaks and in dips. Those at the Fermi level are averaged over about 0.1 eV, so beside a steep edge they take in its tail.", "The rest of the states lies in shells that aren't named, such as most elements' outer s, or in no orbital, as between the atoms. Most metals' empty p shells aren't projected on, so their neighbours' counts and shares take in part of that weight.", "The d shell of Sc is wide enough to take in part of the neighbours' states, so its weight in the filled states and at the Fermi level can be too high.", "These states are calculated without spin–orbit coupling, which would split Hf 5d and In 5p.", "The remaining notes are on the crystal's structure and ground state.", "r²SCAN can give a metal moments that are too large, or that the real one lacks, and can choose the wrong order."], "caution": "The crystal's structure or ground state is in some doubt; see the notes after the results.", "values": {"filled_shells": {"Sc 3d": {"electrons_per_atom": 1.9, "centre_eV": -1.41, "lower_mark_eV": -4.4, "upper_mark_eV": -0.2}, "Hf 5d": {"electrons_per_atom": 3.1, "centre_eV": -1.79, "lower_mark_eV": -5.3, "upper_mark_eV": -0.3}, "In 5s": {"electrons_per_atom": 1.1, "centre_eV": -6.14, "lower_mark_eV": -8.5, "upper_mark_eV": -2.8}, "In 5p": {"electrons_per_atom": 2.4, "centre_eV": -2.88, "lower_mark_eV": -6.8, "upper_mark_eV": -0.9}}, "states_at_the_fermi_level_per_eV_per_atom": 0.52, "mean_states_per_eV_per_atom_in_ranges_from_the_fermi_level": {"−1.5 to 0 eV": 0.66, "−0.3 to 0 eV": 0.56, "0 to 0.3 eV": 0.54, "0 to 1.5 eV": 0.58}, "shares_at_the_fermi_level_percent": {"Hf 5d": 41, "Sc 3d": 35, "In 5p": 16, "In 5s": 2, "the rest": 6}, "states_at_the_fermi_level_per_eV_per_atom_of_its_element": {"Sc 3d": 0.73, "Hf 5d": 0.86, "In 5s": 0.021, "In 5p": 0.17}}, "structure": {"cell": {"a": 3.136, "c": 8.844}, "sites": [["Sc", "1a", 0, 0, 0], ["Hf", "1b", 0, 0, 0.5], ["In", "2h", 0.5, 0.5, 0.2515]], "relaxed_in": "r²SCAN", "starting_structure": "a calculated one from the Alexandria database"}, "ground_state": {"method": "r²SCAN", "program": "our DFT code", "energy_above_hull_meV_per_atom": 1, "magnetic_order": "antiferromagnetic", "kind_of_order_is_decided_in_this_method": false}, "notes_on_the_results": {"notes": ["Within 1.5 eV of the Fermi level the density of states, per eV and atom and averaged over about 0.1 eV, is highest (0.83) at +1.00 eV. Within 1.5 eV of the Fermi level it is lowest (0.37) at +0.60 eV.", "The remaining notes are on the crystal's structure and ground state.", "The magnetic order is undecided, since the lowest states are too close to rank with confidence."]}, "run_times": {"this_property": ["Our DFT code, r²SCAN single point with density of states (8 atoms, 363 k-points, 1,764-point k-mesh for the density of states, spin-polarised): 36 s on 16 vCPUs (AMD EPYC)."]}}